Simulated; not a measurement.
{"formula": "Ag2ZnSbS4", "space_group": "I-4", "property": "band gap", "method": {"name": "HSE06, without phonons or spin–orbit coupling", "program": "dft", "known_error": "In our tests HSE06 left no gap in two magnets that are measured to have one of about 1 eV or more."}, "notes": ["The calculation keeps the crystal's symmetry, so it could miss a gap that needs orbitals or charges to order, or atoms to pair."], "caution": "The crystal's structure or ground state is in some doubt; see the notes after the results.", "structure": {"cell": {"a": 5.835, "c": 11.122}, "sites": [["Ag", "2a", 0, 0, 0], ["Ag", "2c", 0, 0.5, 0.25], ["Zn", "2b", 0, 0, 0.5], ["Sb", "2d", 0, 0.5, 0.75], ["S", "8g", 0.2333, 0.236, 0.6179]], "relaxed_in": "r²SCAN", "starting_structure": "a calculated one from the Alexandria database"}, "values": {"band_gap_eV": 0.0, "sizes_of_the_largest_moments_within_atomic_spheres_μB": {"S": 0.14}}, "ground_state": {"method": "r²SCAN", "program": "dft", "energy_above_hull_meV_per_atom": 104, "band_gap_eV": 0.0, "band_gap_with_spin_orbit_eV": 0.0, "magnetic_order": "ferromagnetic", "kind_of_order_is_decided_in_this_method": false}, "notes_on_the_results": {"notes": ["It isn't counted as a half-metal in HSE06: the majority spin has a gap of 1.84 eV, but the Fermi level lies at or beyond its lower edge.", "The remaining notes are on the crystal's structure and ground state.", "The magnetic order is undecided, since no order with opposed spins was tried. DFT often gives a metal weak moments that the real one lacks, so this one's may not be real."]}, "run_times": {"this_property": ["HSE06 single point with band energies (8 atoms, 75 k-points, bands at 5 k-points, spin-polarised): 42 s on 16 vCPUs (AMD EPYC).", "PBEsol+U single point (8 atoms, 16 k-points, spin-polarised): 6 s on 4 vCPUs (AMD EPYC).", "HSE06 single point (8 atoms, 75 k-points, spin-polarised): 22 s on 16 vCPUs (AMD EPYC).", "Together these used 17 vCPU-minutes."]}}